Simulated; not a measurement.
{"formula": "Cs2NaPuAt6", "space_group": "Fm-3m", "property": "magnetic ground state among collinear orders", "method": {"name": "r²SCAN+rVV10", "program": "dft", "known_error": "On compounds of Ce, Yb and the actinides in our tests, it told rightly whether a magnet has a net moment or is an antiferromagnet in 29 of 41, and gave moments to 30 of 43 that have no magnetic order."}, "notes": ["The moments are spins alone, and a site's is that within a sphere whose radius is about 0.4 of its atom's shortest bond.", "The values with spin–orbit coupling rest on a further run, with no atom moved and the spins started along c. All the others leave it out. A small change in an actinide's spin doesn't show that the coupling matters little.", "The polarisation is averaged over about 0.1 eV.", "One compound that might be among its lowest competing phases, Na₂PuAt₆ (structure by analogy, space group P1, with 36 atoms in its primitive cell), went uncalculated, so the energy above the hull may be too low.", "Nearly all the compounds of At from which the hull is built are copies of like elements' compounds, so a missing competing phase is likelier than usual.", "Spin–orbit coupling, left out unless a result names it, is strong in At. In our r²SCAN tests it raised four astatides' formation energies by 0.2 eV per At atom, lowered KAtF₄'s by as much, and narrowed the astatides' gaps by up to 0.9 eV.", "A partly filled 5f shell has several states in r²SCAN, and a calculation can end in one that is up to 0.1 eV per atom above the lowest, with another gap and another ranking of the magnetic orders. In our tests, r²SCAN's volumes for metals with moments on plutonium ran from 6% too small to 10% too large.", "The moments on plutonium are the spins alone, without the orbital moment, which opposes the spin and is usually as large or larger. The real moments on plutonium, and their order, may be quite different, and in many such metals they vanish. With five 5f electrons plutonium's real moment is about 1 μB at most, and with six it is zero, so a larger spin here doesn't mean a larger real moment.", "The ground state's two gaps alone don't show whether spin–orbit coupling has inverted the bands.", "r²SCAN+rVV10 can give a metal moments that are too large, or that the real one lacks, and can choose the wrong order."], "caution": "Some of these results are doubtful; see the notes after them.", "values": {"magnetic_order": "ferromagnetic", "kind_of_order_is_decided_in_this_method": false, "net_moment_μB_per_formula_unit": 5.0, "magnetisation_T": 0.12, "site_moments_μB": {"Pu": 4.96}, "spin_polarisation_at_fermi_level_percent": 100, "whole_band_gap_of_the_insulating_spin_eV": 3.12, "with_spin_orbit": {"sizes_of_spin_moments_μB": {"Pu": 4.84}, "net_spin_moment_μB_per_formula_unit": 4.92}, "without_it_on_the_same_k_points": {"sizes_of_spin_moments_μB": {"Pu": 4.96}, "net_spin_moment_μB_per_formula_unit": 5.0}, "list_of_orders_from_another_structure_or_filling": [{"order": "spins opposed in half of the Pu–Pu pairs at 8.86 Å", "energy_meV_per_magnetic_atom": -221}, {"order": "spins opposed in 2/3 of the Pu–Pu pairs at 8.86 Å", "energy_meV_per_magnetic_atom": -115}, {"order": "parallel spins", "energy_meV_per_magnetic_atom": 0}]}, "structure": {"cell": {"a": 12.556}, "sites": [["Cs", "8c", 0.25, 0.25, 0.25], ["Na", "4a", 0, 0, 0], ["Pu", "4b", 0.5, 0.5, 0.5], ["At", "24e", 0.2494, 0, 0]], "relaxed_in": "r²SCAN+rVV10", "starting_structure": "a guess, made by putting other elements into another crystal's structure, with its cell estimated from like compounds, by learned potentials and a fit to DFT's volumes"}, "ground_state": {"method": "r²SCAN+rVV10", "program": "dft", "energy_above_hull_meV_per_atom": 52}, "notes_on_the_results": {"notes": ["By their coarse meshes of k-points, the list's energies can be several meV off.", "The magnetic order is undecided, since an order that lay near or below parallel spins in rougher runs has no final run on this structure. The values are for the lowest that has one.", "This is the lowest state found from three collinear starts. The list's distances and energies, per Pu, are from rougher runs with fewer k-points, on the structure to which parallel spins first relaxed. With the two compared states relaxed and with the full k-points, the best other state lies 4.6 meV per Pu higher.", "Parallel spins gain 235 meV per Pu by a distortion that changes the crystal's symmetry, to which an opposed order led. Much of that gain may come from another filling of the f orbitals, and not from the atoms' moves.", "A distortion to a lower symmetry strains the crystal by up to 1.4% and shifts atoms by up to 0.02 Å, which is averaged out in the structure that is given.", "Another order, which lay 115 meV per Pu below parallel spins in the rougher runs, has no final run on this state's structure. So their lead may be smaller.", "The list is from before parallel spins gained 235 meV per Pu, so its differences hold much of that gain, and aren't couplings of the spins.", "It is a half-metal, with its gap in the minority spin. DFT can miss strong correlation in the 5f bands of plutonium, so the real states at the Fermi level may be quite different."]}}